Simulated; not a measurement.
{"material": "A free film of monoclinic (P2₁/c) HfO2 with (001) faces, 6 layers of cations thick, at its crystal's own lattice, with 1 × (O replaced by NH) on each face of the cell", "series": ["A free film of monoclinic (P2₁/c) HfO2 with (001) faces, 6 layers of cations thick, at its crystal's own lattice, with both faces ended alike. What changes is the ending.", "A free film of a compound in the phase monoclinic (P2₁/c) with (001) faces, 6 layers of cations thick, at its crystal's own lattice, with 1 × (O replaced by NH) on each face of the cell. What changes is the compound.", "A free film of monoclinic (P2₁/c) HfO2 with (001) faces, 6 layers of cations thick, at its crystal's own lattice, with n × (O replaced by NH) on each face of the cell. What changes is the number n.", "A free film of HfO2 with faces that come from the fluorite cube's {100}, 6 layers of cations thick, at its crystal's own lattice, with 1 × (O replaced by NH) on each face of the cell. What changes is the phase and its face."], "method": "Plane-wave PAW DFT in VASP 6.6.1, with static nuclei and a 600 eV cutoff, on a neutral periodic film of Hf12O22N2H2 with 14 Å of vacuum and a dipole correction. It was cut from the crystal's r²SCAN+rVV10 structure (indexed on a cell of 5.087, 5.183 and 5.249 Å at 90.0°, 99.3° and 90.0°), with a face of 5.087 × 5.183 Å at 90.0°. Energies are on a 2×2 k-mesh that is shifted off Γ. Levels are on a 2×2 one with Γ, which can miss a band's edge, and so are HSE06's energies, as differences from r²SCAN+rVV10's. One-shot HSE06 is HSE06's energy and levels on r²SCAN+rVV10's orbitals, without self-consistency. There is no vibrational energy, substrate or electrode. The learned potential PET-MAD, with an electrostatic term of ours, relaxed 429 arrangements of a face on 1 cut of the crystal, with the inside held, and then 27 whole films. With its steps, r²SCAN+rVV10 relaxed 2 structures, and this is the lowest that keeps the phase. The others ended +0.07 eV from it. No larger cell was searched, and no other phase unless the film fell into it. Every atom was free, with no symmetry. The other functionals' values are single points on that structure and on its crystal's. By our own marks, a film keeps its phase if at most a twentieth of its middle layers' bonds break, as few are new, and as vectors they lie within 0.42 Å of the crystal's on average. A bond that moves by over 1.2 Å counts as broken.", "known_errors": ["We have no measured energy for this sort of ending.", "The crystals' ionisation energies in HSE06, one-shot or self-consistent, against 9 from photoemission on oxides and GaN: 7% off on average (our mark is 10%), and 3 are too large in size; the changes between them are 71% off (mark 50%), and 24 of 27 go the right way. This missed our marks.", "A search with twice the effort, from another seed, found a lower form, by over 0.02 J/m², in 3 of 34 films with an ending or moved ions that keep their phase. The largest gain was 0.09 J/m², or 8% of their mean surface energy.", "The records give the forms so found, but a film with no such start may have missed as much.", "With hydrogen on the faces, the levels depend on which of several nearly tied arrangements is lowest. In 33 of our first 94 watered films with several forms, those within 0.1 eV of each other differed by over 0.5 eV in the vacuum's step, and by up to 1.9 eV, or 30% of an ionisation energy.", "In PBEsol, Quantum ESPRESSO's energies for each area differ from VASP's by 1.1% on average, in 82 of our bare films.", "On average over the 348 of our bare HfO2 films that had both, one-shot HSE06 differs from self-consistent HSE06 by 0.3% in the energy for each area, +0.05 eV (+0.6%) in the ionisation energy and +0.13 eV (+2.5%) in the gap.", "Another code, our DFT code, with its own PAW files, puts the polar, antipolar and tetragonal crystals' r²SCAN+rVV10 energies over the monoclinic's within 2.1 meV per cation of VASP's, and within 3.5%."], "thickness_at_the_crystal's_density_nm": 1.55, "r²SCAN+rVV10_phase": "Of the 42 bonds that its middle has as cut, it has broken 0, and it has made 0 new. As vectors they lie 0.11 Å from the crystal's. The coordination there is 6.6. So it keeps its phase.", "energies": {"about": "The film's energy over that of its crystal and the gases, for the area of its two faces, so it's their mean. The cell takes up 2 NH3 and gives off 2 H2O, as free molecules at 0 K.", "surface_energy_J_per_m2": {"r²SCAN+rVV10": 2.666, "r²SCAN": 2.422, "PBEsol": 2.302, "LDA": 2.576, "one-shot HSE06": 2.229, "HSE06": 2.223, "spread_as_percent_of_the_main_value": 17}, "the_compound's_usual_phase": "monoclinic (P2₁/c)", "the_film's_energy_over_that_phase's_crystal_and_the_gases_meV_per_cation": {"r²SCAN+rVV10": 731.0, "r²SCAN": 664.3, "PBEsol": 631.3, "LDA": 706.5, "one-shot HSE06": 611.2, "HSE06": 609.5}, "coverage": "3.79 × (O replaced by NH) per nm²", "energy_of_the_change_from_the_bare_film_eV": {"for": "each (O replaced by NH)", "r²SCAN+rVV10": 1.04, "r²SCAN": 1.078, "PBEsol": 0.992, "LDA": 0.967, "one-shot HSE06": 1.007, "HSE06": 1.004, "methods_agree_on_the_sign": "yes"}}, "r²SCAN+rVV10_stress": {"about": "The film's stress beyond its crystal's, as the mean of its two faces. It's positive where a face would shrink, and x is along the cell's first axis.", "surface_stress_N_per_m": {"xx": 2.25, "yy": 4.11, "xy": 5.32}}, "levels_eV": {"the_top's_vacuum_over_the_bottom's": {"r²SCAN+rVV10": 0.0, "r²SCAN": 0.0, "PBEsol": 0.0, "LDA": 0.0, "HSE06": 0.0}, "about_the_edges": "Against the vacuum beside each face. The film's own edges are its last filled and first empty levels, wherever in the film they lie. The crystal's edges are those of the bulk, placed by the mean potential at the middle layers' cations, so they leave out surface states and confinement.", "the_film's_own_edges": {"r²SCAN+rVV10": {"top": {"ionisation_energy": 5.61, "electron_affinity": 2.26}, "bottom": {"ionisation_energy": 5.61, "electron_affinity": 2.26}, "gap": 3.34}, "one-shot HSE06": {"top": {"ionisation_energy": 6.18, "electron_affinity": 1.86}, "bottom": {"ionisation_energy": 6.18, "electron_affinity": 1.86}, "gap": 4.32}, "HSE06": {"top": {"ionisation_energy": 6.14, "electron_affinity": 1.91}, "bottom": {"ionisation_energy": 6.14, "electron_affinity": 1.91}, "gap": 4.23}}, "the_crystal's_edges": {"r²SCAN+rVV10": {"top": {"ionisation_energy": 6.76, "electron_affinity": 2.21}, "bottom": {"ionisation_energy": 6.76, "electron_affinity": 2.21}, "gap": 4.55}, "one-shot HSE06": {"top": {"ionisation_energy": 7.5, "electron_affinity": 1.74}, "bottom": {"ionisation_energy": 7.5, "electron_affinity": 1.74}, "gap": 5.76}, "HSE06": {"top": {"ionisation_energy": 7.46, "electron_affinity": 1.81}, "bottom": {"ionisation_energy": 7.47, "electron_affinity": 1.81}, "gap": 5.66}}, "change_in_the_crystal's_ionisation_energy_from_the_bare_film_as_the_faces'_mean": {"r²SCAN+rVV10": -1.02, "one-shot HSE06": -1.02, "HSE06": -1.03, "methods_agree_on_the_sign": "yes"}}, "r²SCAN+rVV10_structure": {"about": "Coordinations are Hoppe's effective ones, with their weighted bond lengths. An anion's charge is Bader's, with its hydrogens'. A face's anions are those down to 1.2 Å under its outer layer of cations.", "space_group_within_0.05_A": "P-1", "its_cut_leaves_two_like_faces": true, "the_crystal": {"coordination": 6.8, "bond_A": 2.125, "bader_charge_e": 2.65, "anions": ["4 O on 3 cations at 2.08 Å, -1.30 e", "4 O on 4 cations at 2.19 Å, -1.35 e"]}, "layers_of_cations_from_the_top": {"coordination": [5.0, 6.4, 6.6, 6.6, 6.4, 5.0], "bond_A": [2.074, 2.118, 2.122, 2.122, 2.118, 2.074], "bader_charge_e": [2.55, 2.65, 2.65, 2.65, 2.65, 2.55]}, "spacings_between_them_A": [2.612, 2.623, 2.617, 2.623, 2.612], "their_changes_from_the_crystal's_percent": [0.8, 1.3, 1.0, 1.3, 0.8], "each_face's_anions_and_any_foreign_ones_inside": {"top": ["1 NH on 2 cations at 2.11 Å, -1.17 e", "1 O on 2 cations at 2.02 Å, -1.29 e", "1 O on 3 cations at 2.04 Å, -1.28 e", "1 O on 4 cations at 2.22 Å, -1.37 e"], "bottom": ["1 NH on 2 cations at 2.11 Å, -1.17 e", "1 O on 2 cations at 2.02 Å, -1.29 e", "1 O on 3 cations at 2.04 Å, -1.28 e", "1 O on 4 cations at 2.22 Å, -1.37 e"]}, "cell_A": [[5.087, 0.0, 0.0], [0.0, 5.183, 0.0], [0.0, 0.0, 31.4]], "fractional_positions": {"H": "0.3526 0.7134 0.7775; 0.8119 0.2870 0.2225", "N": "0.3734 0.7224 0.7453; 0.7914 0.2779 0.2547", "O": "0.9165 0.2079 0.7317; 0.8578 0.7069 0.6878; 0.4575 0.2562 0.6753; 0.3870 0.7662 0.6610; 0.9989 0.3164 0.6440; 0.9147 0.8164 0.6064; 0.5440 0.2529 0.5889; 0.4542 0.7410 0.5786; 0.0870 0.1778 0.5593; 0.9936 0.6773 0.5240; 0.6288 0.2439 0.5046; 0.5360 0.7560 0.4954; 0.1711 0.3226 0.4760; 0.0777 0.8222 0.4407; 0.7106 0.2590 0.4214; 0.6208 0.7470 0.4111; 0.2501 0.1835 0.3936; 0.1659 0.6835 0.3560; 0.7778 0.2339 0.3390; 0.7073 0.7439 0.3247; 0.3070 0.2932 0.3122; 0.2484 0.7923 0.2683", "Hf": "0.6240 0.9666 0.7121; 0.1500 0.4710 0.7047; 0.6753 0.5431 0.6313; 0.2349 0.0430 0.6191; 0.7576 0.9563 0.5482; 0.3222 0.4573 0.5351; 0.8426 0.5426 0.4649; 0.4072 0.0437 0.4518; 0.9298 0.9569 0.3809; 0.4894 0.4569 0.3687; 0.0149 0.5291 0.2953; 0.5409 0.0336 0.2879"}}, "run_times": ["a crystal's r²SCAN+rVV10 relaxation in VASP, with steps from PET-MAD (12 atoms): 473 s on 16 vCPUs (AMD EPYC).", "a search of the faces with the learned potential PET-MAD, 5 runs (36 to 38 atoms): 93 to 230 s each on 16 vCPUs (AMD EPYC, Intel Xeon).", "a film's r²SCAN+rVV10 relaxation in VASP, with steps from PET-MAD, 3 runs (36 to 38 atoms): 607 to 1,006 s each on 16 vCPUs (AMD EPYC, Intel Xeon).", "relaxations with the learned potential PET-MAD, 2 runs (36 to 38 atoms): 30 to 31 s each on 8 vCPUs (AMD EPYC, Intel Xeon).", "a film's single points in VASP, in r²SCAN+rVV10, r²SCAN, PBEsol and the LDA, with Bader's charges by critic2, 2 runs (36 to 38 atoms): 510 to 559 s each on 16 vCPUs (AMD EPYC, Intel Xeon).", "a film's one-shot HSE06 single point in VASP, after one in r²SCAN+rVV10, 2 runs (36 to 38 atoms): 265 to 443 s each on 16 vCPUs (AMD EPYC).", "a film's HSE06 single point in VASP, after one in r²SCAN+rVV10, 2 runs (36 to 38 atoms): 1,629 to 1,753 s each on 32 vCPUs (AMD EPYC, Intel Xeon).", "a crystal's single points in VASP, in r²SCAN+rVV10, r²SCAN, PBEsol and the LDA, with Bader's charges by critic2 (12 atoms): 188 s on 8 vCPUs (AMD EPYC).", "a crystal's one-shot HSE06 single point in VASP, after one in r²SCAN+rVV10, 2 runs (12 atoms): 135 to 137 s each on 8 vCPUs (AMD EPYC).", "a crystal's HSE06 single point in VASP, after one in r²SCAN+rVV10 (12 atoms): 495 s on 16 vCPUs (AMD EPYC).", "a crystal's single points in VASP, in r²SCAN+rVV10, r²SCAN, PBEsol and the LDA, with Bader's charges by critic2 (12 atoms): 176 s on 16 vCPUs (AMD EPYC).", "a crystal's HSE06 single point in VASP, after one in r²SCAN+rVV10 (12 atoms): 583 s on 32 vCPUs (AMD EPYC).", "a film's r²SCAN+rVV10 single point in VASP, as a triplet (36 atoms): 934 s on 16 vCPUs (AMD EPYC).", "a molecule's r²SCAN+rVV10 relaxation in VASP, and its single points in the other functionals, 2 runs (3 to 4 atoms): 344 to 457 s each on 16 vCPUs (AMD EPYC, Intel Xeon)."]}